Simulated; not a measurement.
{"formula": "CaCuGe2O6", "space_group": "C2/c", "property": "relaxed structure and formation energy", "method": {"name": "r²SCAN", "program": "dft", "known_error": "On oxides and halides in our tests, it missed measured formation enthalpies by 0.07 eV per atom and volumes by 1% on average. Its competing phases and elements may have used one too. Put on one zero, their energies agreed within 0.13 meV per atom in nine of ten, but about one magnetic run in fifty ended in another state."}, "notes": ["A learned potential took the relaxation's first steps, and DFT finished it. No distortion of lower symmetry was looked for, except any that an order of spins or orbitals brings, so the crystal may be unstable against one.", "The hull is built from a list of measured and predicted phases of these elements, in the same method. Most of those were relaxed by a learned potential and then loosely by DFT, which in a few left the potential's cell as it was.", "In our tests the cohesive energies of 22 transition metals missed by 0.4 eV per atom on average, and a compound carries its elements' errors in proportion.", "A label such as O1 counts that element's sites, in the structure's order.", "The formation energy is relative to fcc Ca, fcc Cu, diamond Ge and O₂ molecules.", "A real form can lie above another if it is made at high pressure or temperature. DFT can also misrank two forms, as r²SCAN puts rutile above anatase, and hcp Co above bcc.", "r²SCAN can choose the wrong magnetic order, or give one to a crystal that really has none."], "caution": "Some of these results are doubtful; see the notes after them.", "structure": {"cell": {"a": 10.281, "b": 9.068, "c": 5.373, "beta": 107.49}, "sites": [["Ca", "4e", 0, 0.197, 0.25], ["Cu", "4e", 0, 0.5955, 0.25], ["Ge", "8f", 0.2181, 0.0988, 0.7879], ["O", "8f", 0.105, 0.4055, 0.1171], ["O", "8f", 0.1422, 0.2623, 0.6626], ["O", "8f", 0.1428, 0.028, 0.0226]], "relaxed_in": "r²SCAN", "before_relaxation": {"source": "a measured one from the Crystallography Open Database", "space_group": "C2/c", "cell": {"a": 10.243, "b": 9.182, "c": 5.401, "beta": 107.07}, "sites": [["Ca", "4e", 0, 0.1994, 0.25], ["Cu", "4e", 0, 0.5937, 0.25], ["Ge", "8f", 0.2169, 0.0973, 0.7871], ["O", "8f", 0.1062, 0.4085, 0.1198], ["O", "8f", 0.1412, 0.2586, 0.6677], ["O", "8f", 0.144, 0.0259, 0.0209]]}}, "values": {"formation_energy_eV_per_atom": -1.933, "energy_above_hull_meV_per_atom": 49, "cohesive_energy_eV_per_atom": 5.01, "band_gap_eV": 0.91, "gap_is_direct": false, "least_direct_gap_eV": 1.09, "density_g_per_cm3": 4.79, "volume_Å3_per_atom": 11.94, "magnetic_order": "antiferromagnetic", "kind_of_order_is_decided_in_this_method": true, "net_moment_μB_per_formula_unit": 0.0, "dimensions_of_bonding": 3, "is_polar": false, "nearest_neighbours_Å": {"Ge–O": 1.72, "Cu–O": 1.94, "Ca–O": 2.34}, "neighbours": {"Ca": "8 O at 2.34 to 2.68 Å", "Cu": "6 O (2 at 1.94, 2 at 2.11 and 2 at 2.26 Å) [CuO₆ octahedron, uneven bonds, angles 81 to 104°]", "Ge": "4 O at 1.72 to 1.81 Å [GeO₄ tetrahedron, angles 99 to 117°]", "O1": "1 Ge at 1.74 Å, 2 Cu at 1.94 and 2.26 Å and 1 Ca at 2.39 Å", "O2": "1 Ge at 1.72 Å, 1 Cu at 2.11 Å and 1 Ca at 2.34 Å", "O3": "2 Ge at 1.79 and 1.81 Å (128° apart) and 2 Ca at 2.66 and 2.68 Å"}, "shortest_distances_of_other_pairs_Å": {"Cu–Cu": 3.2, "Cu–Ge": 3.2, "Ca–Ge": 3.21, "Ge–Ge": 3.23, "Ca–Cu": 3.28}, "lowest_mixture_of_other_formulas": [{"formula": "CaGe2O5", "space_group": "Pbam", "share_of_atoms": 0.8, "formation_energy_eV_per_atom": -2.285, "structure_is_from": "the Materials Project"}, {"formula": "CuO", "space_group": "C2/c", "share_of_atoms": 0.2, "formation_energy_eV_per_atom": -0.771, "structure_is_from": "the Materials Project"}], "energy_above_that_mixture_meV_per_atom": 49}, "measured": ["Measured at 763 K: a = 10.243 Å, b = 9.182 Å, c = 5.401 Å and β = 107.07° (Redhammer et al., Acta Crystallographica B, 2005; COD 2100259). That crystal was hot, and may have another form when cold. The relaxed one has no thermal expansion. The relaxed volume is 1.6% smaller. In the measured cell, the relaxed fractional coordinates put every atom within 0.05 Å of its measured place.", "Measured on CaCuGe2O6 (P21/c): volume 11.71 Å³/atom (150 K, diffraction).", "Measured on CaCuGe2O6 (P21/c): volume 11.76 Å³/atom (298 K, diffraction).", "Measured on CaCuGe2O6 (P21/c): volume 11.77 Å³/atom (328 K, diffraction)."], "notes_on_the_results": {"notes": ["In a separate calculation of its elastic constants at 0 K, a strain lowered the structure's energy, so it came out mechanically unstable. These values are for it undistorted.", "Another structure of this formula, a measured one (COD 2100248) in space group P2_1/c, lies 12 meV per atom below the crystal. That structure has a formation energy of −1.944 eV per atom and 11.7 Å³ per atom, and is listed with 40 atoms in its primitive cell. On its own mesh of k-points, that structure's gap is 1.6 eV in r²SCAN (a full calculation may find another magnetic order, and a gap that differs by about 1 eV).", "The CaGe₂O₅ in the mixture lies 2 meV per atom below a measured form, which is in space group P-1 (COD 8103645).", "The relaxed crystal is itself among the listed phases, one from the Materials Project, and the Materials Project or the COD lists a sample in its space group.", "The band gap is indirect, from the zone-boundary point k = (1, 0, 0) to the zone-boundary point k = (0, 0, 0.5). The least direct gap lies at the zone-boundary point k = (1, 0, 0). Here k is in the reciprocal axes of the conventional cell.", "Without a U, the gap in r²SCAN of a compound with moments on an open d shell can be several times too narrow."]}, "run_times": {"relaxation_and_ground_state": ["The learned potential PET-MAD, first guess at the structure, which DFT may not use (20 atoms): 11 s on 4 vCPUs (AMD EPYC).", "r²SCAN single point, 2 runs (20 atoms): 15 s (90 k-points, light settings) and 21 s (40 k-points, spin-polarised) on 4 vCPUs (AMD EPYC).", "r²SCAN single point, 16 runs (spin-polarised): from 10 s (20 atoms, 96 k-points, light settings) to 25 s (20 atoms, 168 k-points) on 16 vCPUs (AMD EPYC), summing to 4.7 min.", "r²SCAN relaxation (20 atoms, 90 k-points, spin-polarised, 6 steps): 19 s on 16 vCPUs (AMD EPYC).", "r²SCAN single point with band energies, 2 runs (20 atoms, 168 k-points, spin-polarised): 35 s (bands at 34 k-points) and 84 s (bands at 173 k-points) on 16 vCPUs (AMD EPYC).", "Together these used 1.9 vCPU-hours."]}}